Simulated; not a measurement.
{"formula": "V8Cr2Ir", "space_group": "C2/m", "property": "surface energy and work function", "of": {"face": "(0 1 0)", "termination": "V8Cr2Ir, with V8Cr2Ir at 2.07 Å beneath it as cut"}, "method": {"name": "r²SCAN on a slab", "program": "dft", "known_error": "In our r²SCAN tests, work functions were 0.2 eV too low on average and up to 0.7 (37 faces of 16 crystals), and five elements' mean surface energies within 21% of measurement; compounds' are untested."}, "notes": ["The slab has no spin, so any moment that Cr would take up at the face is left out.", "The surface stress is rough: in our test on one face of a metal, it went from 0.8 to 1.9 N/m with the mesh and the thickness.", "The cut breaks 32.2 V–V (2.52 to 2.96 Å), 17.6 V–Cr (2.50 to 2.96 Å), 11.7 V–Ir (2.58 to 2.98 Å) and 2.9 Cr–Cr (2.97 Å) bonds per nm², for the two new faces together.", "The slab is bare and stoichiometric. A learned potential (PET-OMat) chose its cut and starting positions, from which r²SCAN relaxed it. A reconstruction may have been missed, and no other thickness was tried.", "The values leave out spin–orbit coupling.", "The remaining notes are on the crystal's structure and ground state.", "r²SCAN puts the magnetic metals Cr, Fe and Co too low in energy beside many of their compounds, so one that has been made can seem unstable, most of all where that element is among its competing phases."], "structure": {"cell": {"a": 12.269, "b": 4.144, "c": 6.463, "beta": 120.59}, "sites": [["V", "4i", 0.096, 0, 0.4604], ["V", "4i", 0.1832, 0, 0.9154], ["V", "4i", 0.3588, 0, 0.8057], ["V", "4i", 0.4511, 0, 0.2754], ["Cr", "4i", 0.2749, 0, 0.3647], ["Ir", "2a", 0, 0, 0]], "relaxed_in": "r²SCAN", "starting_structure": "a guess, made by putting other elements into another crystal's structure, and relaxing or resizing it with learned potentials", "slab": {"atoms": 55, "thickness_A": 10.4, "surface_cell": {"a": 6.46, "b": 10.56, "gamma": 88.8}}}, "values": {"surface_energy_J_per_m2": 3.0, "work_function_eV": 4.77, "tensile_surface_stress_averaged_over_directions_N_per_m": 2.9, "outer_atoms_move_out_from_slab_middle_A": {"V": -0.04, "Cr": -0.16, "Ir": -0.12}}, "ground_state": {"method": "r²SCAN", "program": "dft", "energy_above_hull_meV_per_atom": 20, "magnetic_order": "none"}, "run_times": {"this_property": ["The learned potential PET-OMat, first guess at the structure, which DFT may not use (11 atoms): 11 s on 4 vCPUs (AMD EPYC).", "The learned potential PET-OMat, screening and relaxations of candidate slabs, 3 runs (at most 112 atoms): from 28 s (1 face) to 4.0 min (20 faces) on 16 vCPUs, summing to 4.9 min.", "r²SCAN relaxation in a fixed cell, 3 runs (55 atoms, cell with vacuum, 5 steps): from 97 s (25 k-points) to 2.6 min (27 k-points) on 16 vCPUs (Intel Xeon), summing to 6.1 min.", "r²SCAN single point, 6 runs: from 97 s (11 atoms, 1,736 k-points) to 3.2 min (55 atoms, 56 k-points, cell with vacuum) on 16 vCPUs (Intel Xeon), summing to 15 min.", "Together these used 6.9 vCPU-hours.", "These runs were for 3 cuts of its faces together."]}}